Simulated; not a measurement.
{"formula": "Ce4FeO10", "space_group": "P2/c", "property": "altermagnetism and spin splitting", "method": {"name": "r²SCAN+U (U = 1 eV on Ce and 2.5 eV on Fe)", "program": "dft", "known_error": "Its classing of a given order agreed with a second analysis for all 137 antiferromagnets in our tests, so it is as sure as the calculated order and structure."}, "notes": ["The remaining notes are on the crystal's structure and ground state.", "In our tests on oxides, the gap in r²SCAN with a U missed measured ones by 0.5 eV on average, and was about as often too wide as too narrow.", "r²SCAN+U can choose the wrong magnetic order, or give one to a crystal that really has none."], "caution": "The crystal's structure or ground state is in some doubt; see the notes after the results.", "structure": {"cell": {"a": 15.126, "b": 3.827, "c": 6.634, "beta": 97.1}, "sites": [["Ce", "4g", 0.1844, 0.249, 0.1611], ["Ce", "4g", 0.3948, 0.2501, 0.5536], ["Fe", "2e", 0, 0.7212, 0.25], ["O", "4g", 0.0265, 0.2573, 0.1121], ["O", "4g", 0.1313, 0.2493, 0.8122], ["O", "4g", 0.2372, 0.2503, 0.5089], ["O", "4g", 0.3421, 0.2497, 0.2054], ["O", "4g", 0.4475, 0.2501, 0.9018]], "relaxed_in": "r²SCAN+U (U = 1 eV on Ce and 2.5 eV on Fe)", "starting_structure": "a calculated one from the Alexandria database"}, "values": {"is_altermagnet": false, "largest_spin_moment_within_a_sphere_μB": 3.9}, "ground_state": {"method": "r²SCAN+U", "program": "dft", "energy_above_hull_meV_per_atom": 124, "magnetic_order": "antiferromagnetic"}, "notes_on_the_results": {"notes": ["In the calculated order, spins are opposed in all of the Fe–Fe pairs at 3.72 Å and in all at 3.83 Å. The real crystal's pattern can be another.", "It isn't an altermagnet, since a translation takes one spin's atoms to the other's, which makes the two spins' bands the same at every k-point. None of the orders that were searched is one.", "The remaining notes are on the crystal's structure and ground state.", "The crystal's relaxation began in space group R-3m with 15 atoms in the primitive cell, and didn't keep that symmetry.", "Against the structure on which the magnetic orders were first compared, the lowest one's relaxation strains the crystal by up to 1.5% and shifts atoms by up to 0.15 Å."]}}